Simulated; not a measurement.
{"formula": "KCdScCl6", "space_group": "P-31c", "property": "orbital make-up of the electronic states", "method": {"name": "r²SCAN+rVV10, with Löwdin's projections of the states", "program": "our DFT code", "known_error": "In our tests on 61 crystals, our DFT code and VASP agreed within 0.05 eV on a centre and 1 point on a share nine times in ten, but another choice of orbitals often changes a share by 10 to 60% of itself, and typically moves a centre by 0.1 eV, or by 0.3 for an early metal's d and 0.7 for a metal's p."}, "notes": ["Our DFT code projects the states on free atoms' orbitals, made orthogonal by Löwdin's method, and our own script averages over energy, so counts and shares are approximate.", "A shell's centre is the mean energy of the middle 80% of its filled states, over all its element's atoms, and its marks are the means around their 10% and 90% points. Its count includes its share of the bonds, so a formally empty shell has one too.", "In our tests against measurement (in arXiv:1505.05245 and arXiv:2007.11150), r²SCAN put the d states of Zn and Cd 1.6 to 3.2 eV too high.", "Energies are from the valence-band top, and states are counted down to −17 eV. A shell may have gaps between its marks, so its centre is a mean and needn't be a level. Weight in a distant band can pull a mark far out, and the centre too.", "The shares of the highest filled and the lowest empty state are means over any states that are degenerate with them. Those within 0.3 eV can differ, since a flatter band nearby can outweigh that state.", "The rest of the states lies in shells that aren't named, such as most elements' outer s, or in no orbital, as between the atoms. Most metals' empty p shells aren't projected on, so their neighbours' counts and shares take in part of that weight.", "The d shell of Sc is wide enough to take in part of the neighbours' states, so its weight in the filled states can be too high.", "The remaining notes are on the crystal's structure and ground state.", "The gap of a halide in r²SCAN+rVV10 is typically 25 to 35% too narrow, by our tests."], "values": {"filled_shells": {"K 3p": {"electrons_per_atom": 6.0, "centre_eV": -10.93, "lower_mark_eV": -11.0, "upper_mark_eV": -10.9}, "Cd 4d": {"electrons_per_atom": 10.0, "centre_eV": -6.23, "lower_mark_eV": -6.3, "upper_mark_eV": -5.7}, "Sc 3d": {"electrons_per_atom": 1.5, "centre_eV": null, "lower_mark_eV": null, "upper_mark_eV": -1.0}, "Cl 3p": {"electrons_per_atom": 5.6, "centre_eV": -1.22, "lower_mark_eV": -2.5, "upper_mark_eV": -0.2}}, "shares_within_0.3_eV_of_the_valence_band_top_percent": {"Cl 3p": 96, "Cd 4d": 3, "the rest": 1}, "shares_within_0.3_eV_of_the_conduction_band_bottom_percent": {"Sc 3d": 79, "Cl 3p": 7, "the rest": 14}, "shares_of_the_highest_filled_state_percent": {"Cl 3p": 95, "Cd 4d": 4}, "shares_of_the_lowest_empty_state_percent": {"Sc 3d": 73, "Cl 3p": 4, "the rest": 22}}, "structure": {"cell": {"a": 6.664, "c": 13.168}, "sites": [["K", "2b", 0, 0, 0], ["Cd", "2c", "1/3", "2/3", 0.25], ["Sc", "2d", "2/3", "1/3", 0.25], ["Cl", "12i", 0.0149, 0.3783, 0.6395]], "relaxed_in": "r²SCAN+rVV10", "starting_structure": "a calculated one from the Alexandria database"}, "ground_state": {"method": "r²SCAN+rVV10", "program": "our DFT code", "energy_above_hull_meV_per_atom": 10, "magnetic_order": "none"}, "notes_on_the_results": {"notes": ["Part of Sc 3d lies far down, among the s bands, which pull its lower mark down to −10.9 eV, and can pull its centre too, which comes out at −2.40 eV, so neither is given as a value.", "The highest energy at which K 3p holds most of the states is −10.87 eV, and the next band begins 4.50 eV above that."]}, "run_times": {"this_property": ["Our DFT code, r²SCAN+rVV10 single point with density of states (18 atoms, 75 k-points, 500-point k-mesh for the density of states): 49 s on 16 vCPUs (Intel Xeon)."]}}